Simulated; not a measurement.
{"formula": "KLiWO4·H2O", "space_group": "Pbca", "property": "vacancy", "of": {"defect": "O vacancy", "site": ["O", "8c", 0.1384, 0.6056, 0.4462], "charge": 0}, "method": {"name": "r²SCAN supercell, relaxed in a fixed cell", "program": "dft", "known_error": "In 25 pure metals the vacancy's energy was 0.3 eV from the measured one on average and up to 1.1 eV off, and O's in twelve oxides 0.8 eV and up to 1.9; no alloy or metallic compound was checked, and of magnetic compounds only two oxides, whose O vacancies were 0.3 and 0.9 eV too high."}, "notes": ["It is in a supercell of 160 atoms that repeats every 13.1 Å.", "In the compound the chemical potential of O is at most its element's, and wherever it is lower, the vacancy costs less by as much.", "Only the neutral defect was calculated, though in a crystal with a gap a charged one may cost less.", "An element's sites are numbered in the order in which the structure lists them.", "The values leave out spin–orbit coupling.", "The remaining notes are on the crystal's structure and ground state.", "In a wide-gap oxide of Ti, V, Nb, Ta, Mo or W, the gap in r²SCAN is typically 0 to 15% below the measured edge of absorption, by our tests."], "values": {"formation_energy_with_its_atom_put_in_its_element_eV": 3.68, "the_same_with_no_atom_moved_eV": 6.51, "element_as": "O₂ molecules", "change_of_net_moment_muB": 0.0}, "structure": {"cell": {"a": 7.691, "b": 12.837, "c": 10.628}, "sites": [["K", "8c", 0.1883, 0.1332, 0.197], ["Li", "8c", 0.0132, 0.1768, 0.9317], ["W", "8c", 0.0631, 0.6235, 0.87], ["O", "8c", 0.0334, 0.0031, 0.6669], ["O", "8c", 0.0666, 0.1945, 0.5191], ["O", "8c", 0.0809, 0.7012, 0.7316], ["O", "8c", 0.1384, 0.6056, 0.4462], ["O", "8c", 0.2251, 0.1007, 0.934], ["H", "8c", 0.1597, 0.5302, 0.4431], ["H", "8c", 0.2514, 0.6357, 0.4723]], "relaxed_in": "r²SCAN", "starting_structure": "a measured one from the Crystallography Open Database"}, "ground_state": {"method": "r²SCAN", "program": "dft", "energy_above_hull_meV_per_atom": 0, "magnetic_order": "none"}, "notes_on_the_results": {"notes": ["Of the sites that DFT relaxed, the cheapest is O4.", "Relaxing moves the nearest atoms: 2 H by 0.54 Å inwards on average. The distances that shorten by 0.4 Å or more, to under 3.6 Å, are 1 H–H from 1.56 to 0.75 Å, 1 H–Li from 2.66 to 2.19 Å, 1 H–O from 3.36 to 2.79 Å, 1 H–O from 3.82 to 3.22 Å, 1 H–O from 3.96 to 3.23 Å and 1 H–H from 3.92 to 3.32 Å.", "The crystal's gap in r²SCAN is 5.74 eV, and the vacancy leaves no level deep in it, and no free electrons or holes. Its filled levels lie up to about 0.2 eV above the valence band, so any electrons that it frees lie there or lower.", "A learned potential (PET-OMat) gave DFT its first guesses, and found no other low minimum by pushing the atoms around this vacancy. From the undistorted crystal, DFT reached the same energy. Also relaxed: O1, 1.61 eV higher (its largest move is W's 0.28 Å and its highest filled level lies about 2.7 eV above the valence band). Further sites were relaxed only with that potential, which puts O2, O5 and O3 higher, though it can misrank them."]}, "run_times": {"this_property": ["Choice of a supercell: 1 s on 16 vCPUs (Intel Xeon).", "The learned potential PET-OMat, relaxations of a supercell with a vacancy (159 atoms, 5 defect positions): 12 min on 16 vCPUs (AMD EPYC).", "r²SCAN relaxation in a fixed cell, 4 runs (4 k-points): from 30 s (160 atoms, 5 steps) to 89 s (159 atoms, 11 steps) on 16 vCPUs (AMD EPYC), summing to 3.9 min.", "r²SCAN single point, 11 runs: from 14 s (80 atoms, 16 k-points) to 65 s (159 atoms, 4 k-points, spin-polarised) on 16 vCPUs, summing to 7.3 min.", "Together these used 6.2 vCPU-hours.", "Its runs, timed or not, include those on the perfect crystal, but not any shared ones behind its element's energy."]}}